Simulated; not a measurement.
{"formula": "Li3Pa2ZrSe6", "space_group": "C2/m", "property": "band gap", "method": {"name": "HSE06, without phonons or spin–orbit coupling", "program": "dft", "known_error": "We have no test on such magnets, and in our tests on four magnetic dioxides of actinides HSE06 missed the measured gap by 0.3 eV on average."}, "notes": ["Whether the gap is direct is judged in the zone of the magnetic cell, which is twice as large as the crystal's primitive cell and folds its bands.", "HSE06 with spin–orbit coupling isn't set up here for magnets.", "Spin–orbit coupling, which is left out, splits a partly filled f shell, and may change this gap markedly.", "The remaining notes are on the crystal's structure and ground state.", "Few compounds of Pa have been made, so a missing competing phase is likelier than usual.", "A partly filled 5f shell has several states in r²SCAN, and a calculation can end in one that is up to 0.1 eV per atom above the lowest, with another gap and another ranking of the magnetic orders. In our tests, r²SCAN's volumes for metals with moments on uranium, plutonium or americium ran from 6% too small to 15% too large.", "The ground state's moments on protactinium are the spins alone, without the orbital moments that spin–orbit coupling brings. The real moments on protactinium, and their order, may be quite different, and in many such metals they vanish.", "DFT can miss strong correlation in the 5f bands of protactinium, so the real states at the Fermi level may be quite different.", "r²SCAN can give a metal moments that are too large, or that the real one lacks, and can choose the wrong order."], "caution": "Some of these results are doubtful; see the notes after them.", "values": {"band_gap_eV": 0.22, "gap_type": "indirect", "least_direct_gap_eV": 0.35, "band_gap_with_spin_orbit_eV": null}, "structure": {"cell": {"a": 17.619, "b": 3.917, "c": 8.142, "beta": 106.65}, "sites": [["Li", "2a", 0, 0, 0], ["Li", "4i", 0.3374, 0, 0.6625], ["Pa", "4i", 0.327, 0, 0.1524], ["Zr", "2c", 0, 0, 0.5], ["Se", "4i", 0.1562, 0, 0.1012], ["Se", "4i", 0.1635, 0, 0.5772], ["Se", "4i", 0.5009, 0, 0.7393]], "relaxed_in": "r²SCAN", "starting_structure": "a calculated one from the Alexandria database"}, "ground_state": {"method": "r²SCAN", "program": "dft", "energy_above_hull_meV_per_atom": 38, "band_gap_eV": 0.0, "band_gap_with_spin_orbit_eV": 0.0, "magnetic_order": "antiferromagnetic"}, "notes_on_the_results": {"notes": ["HSE06's state is the lower of two that were found with the d or f orbitals filled differently, by 3 meV per atom.", "The moments change markedly in HSE06: one on Zr is 0.43 μB and has turned over, against 0.51 μB in r²SCAN."]}, "run_times": {"this_property": ["HSE06 single point with band energies, 4 runs (24 atoms, 40 k-points, spin-polarised): from 75 min (bands at 7 k-points) to 2.8 h (bands at 9 k-points) on 32 vCPUs (Intel Xeon), summing to 6.8 h.", "PBEsol+U single point, 2 runs (24 atoms, 5 k-points, spin-polarised): 28 to 48 s each on 4 vCPUs (Intel Xeon).", "PBEsol+U search for the lowest filling of the orbitals (24 atoms, 5 k-points, spin-polarised, light settings): 26 s on 4 vCPUs (Intel Xeon).", "Together these used 219 vCPU-hours."]}}